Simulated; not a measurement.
{"formula": "Y2VO5", "space_group": "C2/c", "property": "electric field gradients and quadrupole couplings", "method": {"name": "r²SCAN+U (U = 1 eV on V)", "program": "dft", "known_error": "In our tests on 74 crystals, none a known magnet or with a U, 83 quadrupole couplings lay typically 10% from the measured ones, but small ones can be far off, and in four salts with nearly degenerate d orbitals Fe's Mössbauer splittings were mostly 1.6 to 3 times too large."}, "notes": ["The gradients are for atoms at rest. Vzz is the tensor's principal value of largest size. A coupling is the size of eQVzz/h, for the isotope's tabulated quadrupole moment Q (Stone, IAEA, INDC(NDS)-0833, 2021). A site's number counts its element's sites in the structure's order.", "The gradients are those of the magnetic state, whose order, uneven filling of the orbitals or slight distortion can give a site a gradient or an asymmetry that the structure's symmetry forbids. Where it makes a site's atoms differ, the largest is given. An NQR line leaves out the hyperfine field of that order, which would split it.", "The remaining notes are on the crystal's structure and ground state.", "r²SCAN+U can choose the wrong magnetic order, or give one to a crystal that really has none.", "A U can give moments to a compound with one d electron that really has none, as it does the metal SrVO₃, and VO₂, whose ions really pair."], "caution": "Some of these results are doubtful; see the notes after them.", "values": {"sites": {"Y1": {"Vzz_1e21_V_per_m2": 7.24, "asymmetry": 0.56}, "Y2": {"Vzz_1e21_V_per_m2": 9.34, "asymmetry": 0.82}, "V": {"Vzz_1e21_V_per_m2": 5.15, "asymmetry": 0.93, "Vzz_axis": "at 65° to its shortest bond (to O)", "isotope": "51V", "quadrupole_coupling_size_MHz": 6.47, "highest_NQR_line_MHz": 1.26}, "O1": {"Vzz_1e21_V_per_m2": -1.05, "asymmetry": 0.79, "isotope": "17O", "quadrupole_coupling_size_MHz": 0.648, "highest_NQR_line_MHz": 0.177}, "O2": {"Vzz_1e21_V_per_m2": -3.0, "asymmetry": 0.28, "isotope": "17O", "quadrupole_coupling_size_MHz": 1.86, "highest_NQR_line_MHz": 0.549}, "O3": {"Vzz_1e21_V_per_m2": 2.01, "asymmetry": 0.57, "isotope": "17O", "quadrupole_coupling_size_MHz": 1.24, "highest_NQR_line_MHz": 0.353}, "O4": {"Vzz_1e21_V_per_m2": -1.45, "asymmetry": 0.89, "isotope": "17O", "quadrupole_coupling_size_MHz": 0.899, "highest_NQR_line_MHz": 0.242}, "O5": {"Vzz_1e21_V_per_m2": 2.08, "asymmetry": 0.66, "isotope": "17O", "quadrupole_coupling_size_MHz": 1.29, "highest_NQR_line_MHz": 0.36}}}, "structure": {"cell": {"a": 15.082, "b": 6.828, "c": 10.26, "beta": 121.75}, "sites": [["Y", "8f", 0.0326, 0.2396, 0.4557], ["Y", "8f", 0.1339, 0.1417, 0.8328], ["V", "8f", 0.1856, 0.4038, 0.3102], ["O", "8f", 0.0202, 0.1036, 0.903], ["O", "8f", 0.078, 0.515, 0.1473], ["O", "8f", 0.1115, 0.191, 0.3084], ["O", "8f", 0.194, 0.1596, 0.6674], ["O", "8f", 0.2064, 0.4298, 0.9576]], "relaxed_in": "r²SCAN+U (U = 1 eV on V)", "starting_structure": "a calculated one from the Materials Project"}, "ground_state": {"method": "r²SCAN+U", "program": "dft", "energy_above_hull_meV_per_atom": 68, "magnetic_order": "ferromagnetic", "kind_of_order_is_decided_in_this_method": false}, "notes_on_the_results": {"notes": ["By Löwdin's projections, V's d orbitals hold 3.27 electrons, and dxy + dx²−y² − (dxz + dyz)/2 − dz² is +0.29, with z along the axis of Vzz. These counts move charge from anions to cations, so they compare only between sites with like neighbours, and to about 0.03 electron. A positive imbalance makes Vzz more positive, but uneven p orbitals, which aren't counted, often outweigh it.", "Where the asymmetry is near 1, Vzz's sign and axis say little.", "The remaining notes are on the crystal's structure and ground state.", "The magnetic order is undecided, since the lowest states are too close to rank with confidence.", "The gap depends on the order: in r²SCAN+U and on the same k-points, another state, with opposed spins and no net moment, has a gap that is 0.10 eV wider.", "The electrons with a U may settle in several states, and this is the lowest that a search found in this cell."]}, "run_times": {"this_property": ["r²SCAN+U single point with electric field gradients (32 atoms, 96 k-points, spin-polarised): 64 s on 16 vCPUs (AMD EPYC).", "r²SCAN+U single point (32 atoms, 96 k-points, spin-polarised): 74 s on 16 vCPUs (AMD EPYC).", "Together these used 37 vCPU-minutes."]}}